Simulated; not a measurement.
{"formula": "Rb4ZnBi2", "space_group": "R-3m", "property": "refractive index and optical absorption", "method": {"name": "r²SCAN+rVV10 by independent particles, moved to HSE06's gap, without excitons, local fields, phonons or spin–orbit coupling", "program": "dft", "known_error": "In our test on PbTe, whose gap spin–orbit coupling nearly closes, this method falsely made it a solar cell of 28% efficiency."}, "notes": ["If p, d or f levels of Bi form a band edge, spin–orbit coupling mixes them, which can brighten a weak or forbidden transition, though not one that parity forbids, and can shrink the spread between polarisations.", "The onsets share the error of HSE06's gap. In our tests on 56 compounds of Tl, Pb or Bi, HSE06 without spin–orbit coupling missed the measured gap by 0.5 eV on average, and was usually too wide.", "The remaining notes are on the crystal's structure and ground state.", "The ground state's two gaps alone don't show whether spin–orbit coupling has inverted the bands.", "Without spin–orbit coupling, the gap in r²SCAN+rVV10 of a compound of Pb, Bi or Po can be far wider than the real one, as it is in PbTe and Bi₂Te₃.", "With spin–orbit coupling a gap in r²SCAN+rVV10 is usually too narrow, unless the bands are inverted, so it needn't be nearer the real one than the gap without."], "caution": "Some of these results are doubtful; see the notes after them.", "structure": {"cell": {"a": 6.265, "c": 29.909}, "sites": [["Rb", "6c", 0, 0, 0.2085], ["Rb", "6c", 0, 0, 0.3745], ["Zn", "3a", 0, 0, 0], ["Bi", "6c", 0, 0, 0.0851]], "relaxed_in": "r²SCAN+rVV10", "starting_structure": "a calculated one from the Open Quantum Materials Database"}, "values": {"refractive_index_at_long_wavelengths": 2.47, "electronic_permittivity": 6.09, "refractive_index_at_589_nm": 3.22, "refractive_index_at_589_nm_by_polarisation": {"across c": 2.61, "along c": 4.18}, "birefringence_at_long_wavelengths": 0.59, "birefringence_at_589_nm": 1.567, "abbe_number": null, "onset_of_direct_absorption_at_1_per_μm_eV": 1.58, "onset_above_band_gap_eV": 0.63, "onset_of_direct_absorption_at_10_per_μm_eV": 2.24, "direct_absorption_at_589_nm_per_μm": 7.3, "efficiency_of_an_ideal_solar_cell_0.5_μm_thick_by_direct_absorption_percent": 17.5}, "ground_state": {"method": "r²SCAN+rVV10", "program": "dft", "energy_above_hull_meV_per_atom": 10, "magnetic_order": "none"}, "notes_on_the_results": {"notes": ["Spin–orbit coupling takes much of HSE06's gap, so this spectrum, which lacks it, may be far from the real one.", "Every transition is moved up by 0.21 eV, which makes the least direct gap 1.01 eV, as in HSE06. The band gap in HSE06 is 0.96 eV, and without phonons nothing is absorbed between the two.", "The transition across r²SCAN+rVV10's least direct gap, at Γ, is forbidden or nearly so: its Kane energy 2|p|²/m is under 0.01 eV. The first transition at that point whose mean Kane energy is 1 eV or more lies 0.57 eV higher.", "Direct absorption that is under 1 per μm, but can still matter in a thick piece, begins at the least direct gap of 1.01 eV.", "Some polarisation reaches 1 per μm at 1.57 eV, and at 1.84 eV all of them do, a spread of 0.27 eV. By axis, it is first reached at 1.57 eV across c and 1.84 eV along c.", "Up to 8 eV, the mean ε₂, smoothed by 0.1 eV, has peaks of 12 at 2.9 eV and 7.8 at 3.8 eV.", "Light of 589 nm lies above the direct gap, so the index there is the real part of a complex one, which we haven't tested and which can change fast with the wavelength. The mean index rises by 0.0864 from 656 to 486 nm, for an Abbe number of 25.7, which doesn't count, since the crystal absorbs at or near those wavelengths.", "Sunlight (AM1.5G) offers 50.5 mA/cm² above the band gap of 0.96 eV, of which a film 500 nm thick on a mirror, with no reflection at its front, absorbs 29.0 by direct transitions. With only the radiative loss of a perfect absorber with that gap, a film's efficiency would be 17.5%.", "Spin–orbit coupling, which is left out, narrows the least direct gap by 0.49 eV, and may move the onsets by as much. The absorption at 589 nm could then be much stronger. A solar cell's efficiency could be far from this one.", "Spin–orbit coupling may invert these bands, which would make this spectrum's edge false.", "The remaining notes are on the crystal's structure and ground state.", "The crystal lies 10 meV per atom above another structure of this formula, one built by analogy with a form of K₄ZnBi₂, in space group C222_1."]}, "run_times": {"this_property": ["HSE06 single point with band energies (7 atoms, 49 k-points, bands at 3 k-points): 19 s on 16 vCPUs (AMD EPYC).", "r²SCAN+rVV10 single point with independent-particle optics (7 atoms, 108 k-points, 95 bands, k·p interpolation between the k-points): 54 s on 4 vCPUs (Intel Xeon).", "r²SCAN+rVV10 single point with independent-particle optics (7 atoms, 108 k-points, 1 k-point for the optics, 14 empty bands): 35 s on 4 vCPUs (Intel Xeon).", "Together these used 11 vCPU-minutes."]}}